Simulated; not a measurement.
{"formula": "CaAl9ZrO15(BO3)", "space_group": "P6_3/m", "property": "surface energy and band edges", "of": {"face": "(1 0 -1 0)", "termination": "2 O, with O at 0.22 Å and 3 O at 0.56 Å beneath it as cut"}, "method": {"name": "r²SCAN on a slab, with HSE06 for the band edges that are marked so", "program": "dft", "known_error": "In our tests on ten faces, ionisation energies were on average 0.4 eV off in HSE06 and 0.8 in r²SCAN, and up to 1.1 and 1.7 too low (MgO), and seven faces' affinities 0.3 and 0.4 eV off on average, and up to 0.9 and 1.2; the surface energy is untested."}, "notes": ["The band edges are the crystal's own, and leave out the face's states in the gap.", "The cut breaks 24.4 Al–O (1.90 to 2.08 Å) and 2.7 Zr–O (2.60 Å) bonds per nm², for the two new faces together.", "The slab is bare and stoichiometric. A learned potential (PET-OMat) chose its cut and starting positions, from which r²SCAN relaxed it, with its middle held. A reconstruction may have been missed.", "The remaining notes are on the crystal's structure and ground state.", "The gap in r²SCAN is typically 20 to 30% too narrow, by our tests."], "structure": {"cell": {"a": 8.723, "c": 8.463}, "sites": [["Ca", "2b", 0, 0, 0], ["Al", "6h", 0.005, 0.3371, 0.25], ["Al", "12i", 0.0182, 0.3614, 0.5782], ["Zr", "2c", "1/3", "2/3", 0.25], ["B", "2d", "2/3", "1/3", 0.25], ["O", "6h", 0.1098, 0.781, 0.25], ["O", "6h", 0.5525, 0.3987, 0.25], ["O", "12i", 0.1071, 0.8071, 0.5821], ["O", "12i", 0.118, 0.5229, 0.0927]], "relaxed_in": "r²SCAN", "starting_structure": "a calculated one from the Materials Project", "slab": {"atoms": 180, "thickness_A": 22.7, "surface_cell": {"a": 8.46, "b": 8.72, "gamma": 90.0}}}, "values": {"surface_energy_J_per_m2": 1.75, "ionisation_energy_eV": 8.11, "electron_affinity_eV": 2.66, "ionisation_energy_hse06_eV": 8.88, "electron_affinity_hse06_eV": 2.2, "gap_at_face_eV": 3.96, "filled_surface_states_above_valence_top_eV": 1.5, "tensile_surface_stress_averaged_over_directions_N_per_m": 5.2, "outer_atoms_move_out_from_slab_middle_A": {"O": -0.15}}, "ground_state": {"method": "r²SCAN", "program": "dft", "energy_above_hull_meV_per_atom": 0, "magnetic_order": "none"}, "notes_on_the_results": {"notes": ["The remaining notes are on the crystal's structure and ground state.", "The crystal's relaxation began in space group P6_3 with 60 atoms in the primitive cell, and ended within 0.03 Å of the higher symmetry of space group P6_3/m."]}, "run_times": {"this_property": ["The learned potential PET-OMat, first guess at the structure, which DFT may not use (60 atoms): 16 s on 4 vCPUs (AMD EPYC).", "The learned potential PET-OMat, screening and relaxations of candidate slabs, 8 runs: from 12 s (at most 128 atoms) to 16 min (at most 200 atoms, 4 faces) on 16 vCPUs (AMD EPYC), summing to 50 min.", "r²SCAN relaxation in a fixed cell, 6 runs (4 k-points, cell with vacuum): from 33 s (120 atoms, 6 steps) to 5.9 min (300 atoms, 11 steps) on 16 vCPUs (AMD EPYC), summing to 17 min.", "r²SCAN single point, 20 runs: from 10 s (60 atoms, 36 k-points) to 8.9 min (180 atoms, 35 k-points, cell with vacuum) on 16 vCPUs (AMD EPYC), summing to 40 min.", "r²SCAN single point, 2 runs (60 atoms): 21 s (3×3×3 k-mesh) and 52 s (28 k-points) on 4 vCPUs (AMD EPYC).", "r²SCAN single point, 2 runs (300 atoms, 25 k-points, cell with vacuum): 11 to 12 min each on 32 vCPUs (AMD EPYC).", "r²SCAN single point with band energies, 4 runs: from 9 s (60 atoms, 3×3×3 k-mesh, bands at 1 k-point) to 11 min (300 atoms, 6 k-points, bands at 14 k-points, cell with vacuum) on 16 vCPUs (AMD EPYC), summing to 22 min.", "HSE06 single point with band energies (60 atoms, 3×3×3 k-mesh, bands at 1 k-point): 44 s on 32 vCPUs (AMD EPYC).", "HSE06 single point, 2 runs (cell with vacuum): 1.9 min (120 atoms, 4 k-points) and 2.8 min (180 atoms, 2 k-points) on 16 vCPUs (AMD EPYC).", "Together these used 48 vCPU-hours.", "These runs were for 7 cuts of its faces together."]}}